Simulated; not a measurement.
{"formula": "NaGaH4", "space_group": "Cmcm", "property": "surface energy and band edges", "of": {"face": "(1 0 0)", "termination": "H, with NaGaH2 at 1.28 Å beneath it as cut"}, "method": {"name": "r²SCAN on a slab, with HSE06 for the band edges that are marked so", "program": "dft", "known_error": "In our tests on ten faces, ionisation energies were on average 0.4 eV off in HSE06 and 0.8 in r²SCAN, and up to 1.1 and 1.7 too low (MgO), and seven faces' affinities 0.3 and 0.4 eV off on average, and up to 0.9 and 1.2; the surface energy is untested."}, "notes": ["The cut breaks 9.0 Na–H (2.40 Å) bonds per nm², for the two new faces together.", "The slab is bare and stoichiometric. A learned potential (PET-OMat) chose its cut and starting positions, from which r²SCAN relaxed it, with its middle held. A reconstruction may have been missed.", "The remaining notes are on the crystal's structure and ground state.", "The gap in r²SCAN is typically 20 to 30% too narrow, by our tests."], "caution": "Some of these results are doubtful; see the notes after them.", "structure": {"cell": {"a": 6.988, "b": 6.335, "c": 7.046}, "sites": [["Na", "4c", 0, 0.1545, 0.25], ["Ga", "4c", 0, 0.6572, 0.25], ["H", "8f", 0, 0.1924, 0.5709], ["H", "8g", 0.183, 0.51, 0.25]], "relaxed_in": "r²SCAN", "starting_structure": "a measured one from the Crystallography Open Database", "slab": {"atoms": 60, "thickness_A": 17.5, "surface_cell": {"a": 6.33, "b": 7.05, "gamma": 90.0}}}, "values": {"surface_energy_J_per_m2": 0.11, "ionisation_energy_eV": 7.04, "electron_affinity_eV": 1.71, "ionisation_energy_hse06_eV": 7.5, "electron_affinity_hse06_eV": 1.57, "gap_at_face_eV": 5.33, "tensile_surface_stress_averaged_over_directions_N_per_m": 0.2, "outer_atoms_move_out_from_slab_middle_A": {"H": -0.04}}, "ground_state": {"method": "r²SCAN", "program": "dft", "energy_above_hull_meV_per_atom": 0, "magnetic_order": "none"}, "notes_on_the_results": {"notes": ["The face is weakly bound and r²SCAN lacks long-range dispersion forces, so its surface energy may be too low."]}, "run_times": {"this_property": ["The learned potential PET-OMat, first guess at the structure, which DFT may not use (12 atoms): 7 s on 4 vCPUs (Intel Xeon).", "The learned potential PET-OMat, screening and relaxations of candidate slabs, 3 runs (at most 128 atoms): from 30 s (1 face) to 8.1 min (13 faces) on 16 vCPUs, summing to 9.9 min.", "r²SCAN relaxation in a fixed cell, 6 runs (cell with vacuum, 4 steps): from 8 s (24 atoms, 16 k-points) to 18 s (72 atoms, 9 k-points) on 16 vCPUs (AMD EPYC), summing to 71 s.", "r²SCAN single point, 9 runs: from 6 s (12 atoms, 84 k-points) to 20 s (36 atoms, 12 k-points, cell with vacuum) on 4 vCPUs (AMD EPYC), summing to 1.7 min.", "r²SCAN single point, 3 runs (cell with vacuum): from 7 s (36 atoms, 25 k-points) to 12 s (60 atoms, 12 k-points) on 16 vCPUs (AMD EPYC), summing to 30 s.", "r²SCAN single point with band energies, 3 runs (cell with vacuum): from 14 s (36 atoms, 25 k-points, bands at 24 k-points) to 21 s (60 atoms, 12 k-points, bands at 16 k-points) on 16 vCPUs (AMD EPYC), summing to 55 s.", "r²SCAN single point with band energies, 2 runs (12 atoms, bands at 1 k-point): 5 s (63 k-points) and 6 s (32 k-points) on 4 vCPUs (AMD EPYC).", "HSE06 single point with band energies (12 atoms, 32 k-points, bands at 2 k-points): 9 s on 16 vCPUs (AMD EPYC).", "HSE06 single point, 3 runs (cell with vacuum): from 15 s (24 atoms, 9 k-points) to 31 s (48 atoms, 4 k-points) on 16 vCPUs (AMD EPYC), summing to 63 s.", "Together these used 3.8 vCPU-hours.", "These runs were for 3 cuts of its faces together."]}}